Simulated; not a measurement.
{"formula": "AgScPaS4", "space_group": "Imma", "property": "refractive index and optical absorption", "method": {"name": "r²SCAN by independent particles, moved to HSE06's gap, without excitons, local fields, phonons or spin–orbit coupling", "program": "dft", "known_error": "In our test on PbTe, whose gap spin–orbit coupling nearly closes, this method falsely made it a solar cell of 28% efficiency."}, "notes": ["Spin–orbit coupling, which is left out, splits a partly filled f shell, and may change the gap and this spectrum markedly.", "The onsets share the error of HSE06's gap. We have no test on such magnets, and in our tests on four magnetic dioxides of actinides HSE06 missed the measured gap by 0.3 eV on average.", "The remaining notes are on the crystal's structure and ground state.", "Few compounds of Pa have been made, so a missing competing phase is likelier than usual.", "A partly filled 5f shell has several states in r²SCAN, and a calculation can end in one that is up to 0.1 eV per atom above the lowest, with another gap and another ranking of the magnetic orders.", "r²SCAN puts the filled 5f levels of protactinium too high and the empty ones too low, so the real gap may be much wider than r²SCAN's.", "The ground state's band edges weren't searched for again with spin–orbit coupling, so its gap with that may be too wide. The ground state's two gaps alone don't show whether spin–orbit coupling has inverted the bands.", "With spin–orbit coupling a gap in r²SCAN is usually too narrow, unless the bands are inverted, so it needn't be nearer the real one than the gap without.", "r²SCAN can choose the wrong magnetic order, or give one to a crystal that really has none."], "caution": "Some of these results are doubtful; see the notes after them.", "structure": {"cell": {"a": 7.572, "b": 8.148, "c": 10.929}, "sites": [["Ag", "4e", 0, 0.25, 0.6477], ["Sc", "4c", 0.25, 0.25, 0.25], ["Pa", "4a", 0, 0, 0], ["S", "8h", 0, 0.0309, 0.2481], ["S", "8i", 0.2419, 0.25, 0.0115]], "relaxed_in": "r²SCAN", "starting_structure": "a calculated one from the Alexandria database"}, "values": {"refractive_index_at_long_wavelengths": 2.49, "electronic_permittivity": 6.18, "refractive_index_at_589_nm": 2.49, "refractive_index_at_589_nm_by_polarisation": {"along a": 2.31, "along b": 2.56, "along c": 2.6}, "birefringence_at_long_wavelengths": 0.085, "birefringence_at_589_nm": 0.282, "abbe_number": null, "onset_of_direct_absorption_at_1_per_μm_eV": 1.61, "onset_above_band_gap_eV": 0.1, "onset_of_direct_absorption_at_10_per_μm_eV": 3.85, "direct_absorption_at_589_nm_per_μm": 5.0, "efficiency_of_an_ideal_solar_cell_0.5_μm_thick_by_direct_absorption_percent": 27.6}, "ground_state": {"method": "r²SCAN", "program": "dft", "energy_above_hull_meV_per_atom": 37, "magnetic_order": "antiferromagnetic", "kind_of_order_is_decided_in_this_method": false}, "notes_on_the_results": {"notes": ["Spin–orbit coupling takes much of r²SCAN's gap, so this spectrum, which lacks it, may be far from the real one.", "Every transition is moved up by 1.34 eV, which makes the least direct gap 1.53 eV, as in HSE06. The band gap in HSE06 is 1.51 eV, and without phonons nothing is absorbed between the two.", "The transition across r²SCAN's least direct gap is weak: its Kane energy 2|p|²/m is 0.02 eV, as a mean over polarisations (0.00 along a, 0.00 along b and 0.05 along c). The first transition at that point whose mean Kane energy is 1 eV or more lies 1.83 eV higher.", "Some polarisation reaches 1 per μm at 1.54 eV, and at 1.69 eV all of them do, a spread of 0.15 eV. By axis, it is first reached at 1.69 eV along a, 1.69 eV along b and 1.54 eV along c.", "Up to 9 eV, the mean ε₂, smoothed by 0.1 eV, has peaks of 1.5 at 2.0 eV, 9.5 at 4.7 eV and 6.5 at 6.9 eV.", "Light of 589 nm lies above the direct gap, so the index there is the real part of a complex one, which we haven't tested and which can change fast with the wavelength. The mean index doesn't rise from 656 nm to 486, where it is 2.68 and 2.51, so it has no Abbe number.", "Sunlight (AM1.5G) offers 28.5 mA/cm² above the band gap of 1.51 eV, of which a film 500 nm thick on a mirror, with no reflection at its front, absorbs 24.7. With only the radiative loss of a perfect absorber with that gap, a film's efficiency would be 27.6%. That is as uncertain as the absorption near the edge.", "The shift exceeds the gap that it corrects, so the strength of the absorption near the edge is uncertain. Where that absorption is strong, the index is uncertain too, even at long wavelengths. In a magnet one shift for all transitions is crude, and those within an ion's own shell, which colour many such crystals, are missing. With Pa, spin–orbit coupling could lower the edge by anything from almost nothing to about 1.2 eV, and no value from this spectrum is corrected for that. If p, d or f levels of Pa form a band edge, spin–orbit coupling mixes them, which can brighten a weak or forbidden transition, though not one that parity forbids, and can shrink the spread between polarisations. r²SCAN misplaces the f levels of Pa, so the transitions from or to them are unreliable.", "The remaining notes are on the crystal's structure and ground state.", "The ground state's moments on protactinium are the spins alone, without the orbital moments that spin–orbit coupling brings. The real moments on protactinium, and their order, may be quite different, or they may vanish.", "The magnetic order is undecided, since the lowest states are too close to rank with confidence."]}, "run_times": {"this_property": ["HSE06 single point with band energies, with its SCF unconverged (28 atoms, 18 k-points, bands at 6 k-points, spin-polarised): 7.5 min on 32 vCPUs (Intel Xeon).", "HSE06 single point with band energies, 2 runs (28 atoms, 18 k-points, bands at 6 k-points, spin-polarised): 16 to 22 min each on 32 vCPUs (Intel Xeon).", "PBEsol+U single point, 2 runs (28 atoms, 4 k-points, spin-polarised): 47 s to 8.6 min each on 4 vCPUs (Intel Xeon).", "PBEsol+U search for the lowest filling of the orbitals (28 atoms, 4 k-points, spin-polarised, light settings): 3.6 min on 4 vCPUs (Intel Xeon).", "r²SCAN single point with independent-particle optics, 2 runs (28 atoms, 144 k-points, spin-polarised): 82 s (1 k-point for the optics, 103 empty bands) and 87 min (192 empty bands, k·p interpolation between the k-points) on 16 vCPUs.", "Together these used 49 vCPU-hours."]}}